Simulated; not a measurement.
{"formula": "Ba2SrNpS6", "space_group": "P2_1/c", "property": "electric field gradients and quadrupole couplings", "method": {"name": "r²SCAN+rVV10", "program": "dft", "known_error": "In our tests on 74 crystals, none a known magnet or with a U, 83 quadrupole couplings lay typically 10% from the measured ones, but small ones can be far off, and in four salts with nearly degenerate d orbitals Fe's Mössbauer splittings were mostly 1.6 to 3 times too large."}, "notes": ["The gradients are for atoms at rest. Vzz is the tensor's principal value of largest size. A coupling is the size of eQVzz/h, for the isotope's tabulated quadrupole moment Q (Stone, IAEA, INDC(NDS)-0833, 2021). A site's number counts its element's sites in the structure's order.", "Spin–orbit coupling is left out, which can move the gradients at and beside Np. In our tests it moved some heavy elements' by next to nothing, and Bi's in Bi₂Se₃ by over half.", "The gradients are those of the magnetic state, whose order, uneven filling of the orbitals or slight distortion can give a site a gradient or an asymmetry that the structure's symmetry forbids. Where it makes a site's atoms differ, the largest is given. An NQR line leaves out the hyperfine field of that order, which would split it.", "The remaining notes are on the crystal's structure and ground state.", "A partly filled 5f shell has several states in r²SCAN, and a calculation can end in one that is up to 0.1 eV per atom above the lowest, with another gap and another ranking of the magnetic orders.", "The ground state's moments on neptunium are the spins alone, without the orbital moments that spin–orbit coupling brings. The real moments on neptunium, and their order, may be quite different, or they may vanish.", "r²SCAN puts the filled 5f levels of neptunium too high and the empty ones too low, so the real gap may be much wider than r²SCAN's.", "r²SCAN+rVV10 can choose the wrong magnetic order, or give one to a crystal that really has none."], "values": {"sites": {"Ba": {"Vzz_1e21_V_per_m2": -5.1, "asymmetry": 0.31, "isotope": "137Ba", "quadrupole_coupling_size_MHz": 29.1, "highest_NQR_line_MHz": 14.8}, "Sr": {"Vzz_1e21_V_per_m2": 1.26, "asymmetry": 0.63, "isotope": "87Sr", "quadrupole_coupling_size_MHz": 9.26, "highest_NQR_line_MHz": 1.49}, "Np": {"Vzz_1e21_V_per_m2": null}, "S1": {"Vzz_1e21_V_per_m2": 1.99, "asymmetry": 0.28, "Vzz_axis": "at 12° to its shortest bond (to Np)", "isotope": "33S", "quadrupole_coupling_size_MHz": 3.34, "highest_NQR_line_MHz": 1.69}, "S2": {"Vzz_1e21_V_per_m2": -2.01, "asymmetry": 0.65, "Vzz_axis": "at 82° to its shortest bond (to Np)", "isotope": "33S", "quadrupole_coupling_size_MHz": 3.38, "highest_NQR_line_MHz": 1.81}, "S3": {"Vzz_1e21_V_per_m2": -2.51, "asymmetry": 0.65, "Vzz_axis": "at 85° to its shortest bond (to Np)", "isotope": "33S", "quadrupole_coupling_size_MHz": 4.21, "highest_NQR_line_MHz": 2.25}}}, "structure": {"cell": {"a": 7.173, "b": 7.62, "c": 12.626, "beta": 124.69}, "sites": [["Ba", "4e", 0.2708, 0.0723, 0.7491], ["Sr", "2a", 0, 0, 0], ["Np", "2d", 0.5, 0, 0.5], ["S", "4e", 0.1685, 0.029, 0.2674], ["S", "4e", 0.258, 0.6793, 0.0472], ["S", "4e", 0.3797, 0.2168, 0.0541]], "relaxed_in": "r²SCAN+rVV10", "starting_structure": "a calculated one from the Alexandria database"}, "ground_state": {"method": "r²SCAN+rVV10", "program": "dft", "energy_above_hull_meV_per_atom": 98, "magnetic_order": "antiferromagnetic"}, "notes_on_the_results": {"notes": ["In 10²¹ V/m², Vzz comes out as +3.35 (asymmetry 0.57) at Np. That isn't given as a value, since the f shell may be partly filled, and this calculation can't be relied on for which of its orbitals are filled.", "By Löwdin's projections, S1's p orbital along the axis of Vzz holds 1.44 electrons, and the two across it 1.57 each on average; S2's p orbital along the axis of Vzz holds 1.57 electrons, and the two across it 1.50 each on average; S3's p orbital along the axis of Vzz holds 1.60 electrons, and the two across it 1.50 each on average. These counts move charge from anions to cations, so they compare only between sites with like neighbours, and to about 0.03 electron. In our tests an imbalance of under 0.2 electron followed the gradient poorly."]}, "run_times": {"this_property": ["r²SCAN+rVV10 single point with electric field gradients (40 atoms, 36 k-points, spin-polarised): 45 s on 16 vCPUs (AMD EPYC).", "r²SCAN+rVV10 single point (40 atoms, 36 k-points, spin-polarised): 2.2 min on 16 vCPUs (Intel Xeon).", "Together these used 47 vCPU-minutes."]}}